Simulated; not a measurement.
{"formula": "ScZnGa6", "space_group": "Cmmm", "property": "electric field gradients and quadrupole couplings", "method": {"name": "r²SCAN", "program": "dft", "known_error": "In our tests on 74 crystals, 83 quadrupole couplings of various elements lay typically 10% from the measured ones, and within 25% four times in five, though small ones can be far off."}, "notes": ["The gradients are for atoms at rest. Vzz is the tensor's principal value of largest size. A coupling is the size of eQVzz/h, for the isotope's tabulated quadrupole moment Q (Stone, IAEA, INDC(NDS)-0833, 2021). A site's number counts its element's sites in the structure's order."], "caution": "Some of these results are doubtful; see the notes after them.", "values": {"sites": {"Sc": {"Vzz_1e21_V_per_m2": -0.89, "asymmetry": 0.01, "isotope": "45Sc", "quadrupole_coupling_size_MHz": 4.72, "highest_NQR_line_MHz": 1.01}, "Zn": {"Vzz_1e21_V_per_m2": 6.34, "asymmetry": 0.06, "isotope": "67Zn", "quadrupole_coupling_size_MHz": 18.7, "highest_NQR_line_MHz": 5.6}, "Ga1": {"Vzz_1e21_V_per_m2": 5.88, "asymmetry": 0.55, "Vzz_axis": "at 68° to its shortest bond (to Ga)", "isotope": "69Ga", "quadrupole_coupling_size_MHz": 24.3, "highest_NQR_line_MHz": 12.8}, "Ga2": {"Vzz_1e21_V_per_m2": 9.97, "asymmetry": 0.07, "Vzz_axis": "along b", "isotope": "69Ga", "quadrupole_coupling_size_MHz": 41.2, "highest_NQR_line_MHz": 20.6}, "Ga3": {"Vzz_1e21_V_per_m2": -4.75, "asymmetry": 0.57, "Vzz_axis": "along c", "isotope": "69Ga", "quadrupole_coupling_size_MHz": 19.6, "highest_NQR_line_MHz": 10.3}}}, "structure": {"cell": {"a": 6.304, "b": 10.157, "c": 4.365}, "sites": [["Sc", "2a", 0, 0, 0], ["Zn", "2b", 0.5, 0, 0], ["Ga", "4e", 0.25, 0.25, 0], ["Ga", "4h", 0.2941, 0, 0.5], ["Ga", "4j", 0, 0.2019, 0.5]], "relaxed_in": "r²SCAN", "starting_structure": "a calculated one from the Alexandria database"}, "ground_state": {"method": "r²SCAN", "program": "dft", "energy_above_hull_meV_per_atom": 121, "magnetic_order": "none"}, "notes_on_the_results": {"notes": ["By Löwdin's projections, Ga1's p orbital along the axis of Vzz holds 0.65 electrons, and the two across it 0.70 each on average; Ga2's p orbital along the axis of Vzz holds 0.56 electrons, and the two across it 0.85 each on average; Ga3's p orbital along the axis of Vzz holds 0.75 electrons, and the two across it 0.63 each on average. These counts move charge from anions to cations, so they compare only between sites with like neighbours, and to about 0.03 electron. In our tests such counts followed large changes of a gradient, but not always those of about 10%.", "At Sc and Zn, a coarser mesh of k-points may change the gradient by up to a quarter, or by 0.04 × 10²¹ V/m² where it is small."]}, "run_times": {"this_property": ["r²SCAN single point with electric field gradients, 2 runs (8 atoms): 13 s (1,408 k-points) and 24 s (2,808 k-points) on 16 vCPUs (Intel Xeon).", "r²SCAN single point (8 atoms, 648 k-points): 38 s on 4 vCPUs (Intel Xeon).", "Together these used 12 vCPU-minutes."]}}